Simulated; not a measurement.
{"formula": "Ta6RhSn", "space_group": "Pm-3", "property": "plasma frequency and Fermi velocity", "method": {"name": "r²SCAN", "program": "The DFT code and BoltzTraP2 26.3.1", "known_error": "In our tests on 28 metals, its plasma frequencies missed the measured ones by 13% in the median and were mostly too high, most of all in the magnets Fe and FeSn, at 1.7 and 2.6 times the measured."}, "notes": ["BoltzTraP2 interpolated the bands from 226 irreducible k-points. The sums over the Fermi surface are at 300 K, without spin–orbit coupling. The plasma frequency is Drude's, unscreened. All electrons are taken to have one mean free path λ, which isn't calculated. Correlations that make electrons heavier are left out."], "values": {"plasma_frequency_eV": 3.2, "rms_fermi_velocity_1e5_m_per_s": 2.72, "resistivity_times_mean_free_path_1e-16_ohm_m2": 14.7}, "structure": {"cell": {"a": 5.219}, "sites": [["Ta", "6f", 0.2456, 0, 0.5], ["Rh", "1a", 0, 0, 0], ["Sn", "1b", 0.5, 0.5, 0.5]], "relaxed_in": "r²SCAN", "starting_structure": "a calculated one from the Open Quantum Materials Database"}, "ground_state": {"method": "r²SCAN", "program": "dft", "energy_above_hull_meV_per_atom": 77, "magnetic_order": "none"}, "notes_on_the_results": {"notes": ["On their own k-mesh, these sums have 0.94 states per eV and atom at the Fermi level."]}, "run_times": {"this_property": ["r²SCAN single point with band energies, 2 runs (8 atoms, 432 k-points): 14 s (bands at 38 k-points) and 17 s (bands at 90 k-points) on 4 vCPUs (AMD EPYC).", "r²SCAN single point with band energies, 3 runs (8 atoms, 432 k-points): from 10 s (bands at 226 k-points) to 15 s (bands at 320 k-points) on 16 vCPUs (AMD EPYC), summing to 38 s.", "BoltzTraP2, band interpolation and Boltzmann transport, 3 runs (8 atoms, 6 bands): from 3 s (38 irreducible k-points) to 4 s (90 irreducible k-points) on 4 vCPUs (AMD EPYC), summing to 10 s.", "Together these used 13 vCPU-minutes."]}}